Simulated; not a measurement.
{"material": "Hf0.5Zr0.5O2 with Y on 3.12% of the cation sites, Gd on 3.12% of the cation sites and compensating vacancies on 1.56% of the O sites, stress-free", "series": ["Hf0.5Zr0.5O2 with 1 X on cation sites, 1 Gd on cation sites and 1 anion vacancy, in a cell of 32 formula units, stress-free: the element X changes", "Fluorite oxides with 1 Y on cation sites, 1 Gd on cation sites and 1 anion vacancy, in a cell of 32 formula units, stress-free: the host changes", "Hf0.5Zr0.5O2 with 1 Y on cation sites, 1 X on cation sites and 1 anion vacancy, in a cell of 32 formula units, stress-free: the element X changes", "Hf0.5Zr0.5O2 with n Y on cation sites, n Gd on cation sites and n anion vacancies, in a cell of 32 formula units, stress-free: the number n changes"], "method": "Plane-wave PAW DFT in our DFT code, with static nuclei, in a neutral periodic cell of 32 formula units, Hf15Zr15YGdO63. Structures were searched with the learned potential PET-MAD, which also proposed the steps, and relaxed on r²SCAN+rVV10's forces at the k-point (¼, ¼, ¼). Values in r²SCAN, PBEsol and LDA are each relaxed again in that functional, on its own lattice, and HSE06's are single points on the r²SCAN+rVV10 structures. Energies, gaps and charges are taken on four k-points that include Γ, after a search for lower electronic states, which also tries spin in the main method, and in the others if the gap is narrow. A gap is between the last filled and the first empty level there, a defect's included. The smooth cutoff is centred at 570 eV, or 510 eV in HSE06. The cell's edges are free and its angles held, but for the monoclinic phase's own. The polar phase's long axis is a, its polar and spacer layers alternate along b, and its polar axis is c. Space groups are those of the pure oxides. Each phase was tested for a plateau by relaxing its atoms further, towards 0.001 eV/Å, and then its cell if they moved, and any fall of over 0.5 meV per formula unit was kept. The cations are in one fixed quasi-random arrangement. The 4f shell of Gd is held in the core. Coordinations are Hoppe's effective ones, with their weighted bond lengths. PET-MAD tried each compensating vacancy or guest anion on each site in turn, separately in each stress-free phase. The search for the tetragonal phase leans against forms in which Hf and Zr lose their eighth bond, and of two searches for a sevenfold phase, one that keeps it whole is preferred to one that half collapses. Two cells' levels are lined up by the mean electrostatic potential at their O atoms. There is no vibrational, surface or interface energy.", "known_errors": ["The checks against measurements give mean differences, for r²SCAN+rVV10 unless another method is named. Our marks were set beforehand. A value's is in brackets, and changes between compositions or stresses have to be within 50% of their size, with 80% going the right way.", "The polar phase's lattice constants, against measured ones of HfO2 with Ce, Y or Zr and of ZrO2: 0.6% off on 16 values (mark 1%). This met our marks.", "The HSE06 gap, against a film of Hf0.5Zr0.5O2: 6% too high on 1 value (mark 10%). This met our marks.", "The tetragonal phase's energy over the monoclinic's at 0 K, against the heats of that change in hot HfO2 and ZrO2: 28% too high on 2 values (mark 30%); the change is 98% off. This missed our marks.", "Whether the dopants with which one lab found a high remanent polarisation (Y, La, Sr, Ba, Nd, Sm and Er) favour polar over monoclinic HfO2, at 6.25%, more than those with a low one (Al, Ga, In, Mg, Co and Ni): 42 of 42 pairs go the right way. This met our marks. The order within either group wasn't tested.", "Which way HfO2's phases move with more Y, Sr, Ba, Mg or Ce, against experiment: 5 of 6 go the right way. This met our marks. The wrong one is Mg's.", "Other dopants weren't checked, nor the effects of vacancies or strain.", "VASP's r²SCAN+rVV10 differs by 6% on 23 energies (of 36 meV per formula unit on average).", "In undoped crystals, on 33 energies (of 47 meV per formula unit on average), the differences from the RPA are 6% for r²SCAN+rVV10, 33% for r²SCAN, 13% for PBEsol, 35% for LDA and 50% for HSE06.", "A doped cell's stress-free phases are searched twice, the second time harder. So a lower form may remain.", "Another quasi-random arrangement of the dopants changed 84 energies between phases by 24% on average, and 28 meV per formula unit at most."], "energy_over_the_polar_phase_meV_per_formula_unit": {"monoclinic (P2₁/c)": {"r²SCAN+rVV10": -24.9, "r²SCAN": -43.0, "PBEsol": -43.5, "LDA": -29.7, "HSE06": -55.6, "methods_agree_on_the_sign": "yes"}, "antipolar orthorhombic (Pbca)": {"r²SCAN+rVV10": -12.7, "r²SCAN": -9.2, "PBEsol": -10.0, "LDA": -11.9, "HSE06": -6.6, "methods_agree_on_the_sign": "yes"}, "tetragonal (P4₂/nmc)": {"r²SCAN+rVV10": 20.0, "r²SCAN": 25.4, "PBEsol": 18.4, "LDA": 2.1, "HSE06": 23.0, "methods_agree_on_the_sign": "yes"}}, "lowest_of_these": {"r²SCAN+rVV10": "monoclinic", "r²SCAN": "monoclinic", "PBEsol": "monoclinic", "LDA": "monoclinic", "HSE06": "monoclinic"}, "r²SCAN+rVV10_over_the_polar_phase_in_two_other_quasi_random_arrangements_searched_once_meV_per_formula_unit": [{"monoclinic": -31.3, "antipolar": -14.0, "tetragonal": 16.1}, {"monoclinic": -26.8, "antipolar": -12.8, "tetragonal": 17.1}], "changes": {"from": "Hf0.5Zr0.5O2, stress-free", "the monoclinic (P2₁/c) phase's energy over the polar phase's, in meV per formula unit": {"r²SCAN+rVV10": 14.0, "r²SCAN": 12.7, "PBEsol": 12.9, "LDA": 14.5, "HSE06": 10.0, "methods_agree_on_the_sign": "yes"}, "the antipolar orthorhombic (Pbca) phase's energy over the polar phase's, in meV per formula unit": {"r²SCAN+rVV10": 4.1, "r²SCAN": 3.8, "PBEsol": 4.0, "LDA": 4.0, "HSE06": 3.9, "methods_agree_on_the_sign": "yes"}, "the tetragonal (P4₂/nmc) phase's energy over the polar phase's, in meV per formula unit": {"r²SCAN+rVV10": -33.9, "r²SCAN": -31.0, "PBEsol": -32.1, "LDA": -37.1, "HSE06": -31.2, "methods_agree_on_the_sign": "yes"}, "the polar phase's gap, in eV": {"r²SCAN+rVV10": -0.81, "r²SCAN": -0.75, "PBEsol": -0.67, "LDA": -0.72, "HSE06": -0.86, "methods_agree_on_the_sign": "yes"}, "the polar phase's last filled and first empty levels, in eV": {"HSE06": [-0.01, -0.86]}}, "phases": {"polar orthorhombic (Pca2₁)": {"search": "PET-MAD relaxed 91 starts, of which 91 kept this phase, and r²SCAN+rVV10 refined 18.", "r²SCAN+rVV10": {"a_b_c_A": [5.266, 5.055, 5.092], "volume_per_cation_site_A3": 33.88, "by_element": {"Y": {"coordination": 6.7, "bond_A": 2.266, "bader_charge_e": 2.25}, "Hf": {"coordination": 6.7, "bond_A": 2.131, "bader_charge_e": 2.73}, "Zr": {"coordination": 6.6, "bond_A": 2.142, "bader_charge_e": 2.69}, "Gd": {"coordination": 6.1, "bond_A": 2.291, "bader_charge_e": 2.18}, "O": {"coordination": 3.4, "bond_A": 2.14, "bader_charge_e": -1.36}}, "mean_anion_shifts_from_fluorite_A": {"tetragonal_along_a": 0.346, "polar_along_c": 0.274, "antipolar_along_c": 0.271}, "rms_shift_from_the_pure_phase_A": 0.1}, "r²SCAN": {"a_b_c_A": [5.281, 5.068, 5.107]}, "PBEsol": {"a_b_c_A": [5.256, 5.05, 5.085]}, "LDA": {"a_b_c_A": [5.21, 5.013, 5.043]}, "gap_eV": {"r²SCAN+rVV10": 3.77, "r²SCAN": 3.83, "PBEsol": 3.36, "LDA": 3.33, "HSE06": 4.86}, "lowest_sites_found": [{"what": "anion vacancy", "bonded_sites": ["Gd", "Hf", "Zr"], "nearest_dopant_A": 2.0}]}, "monoclinic (P2₁/c)": {"search": "PET-MAD relaxed 91 starts, of which 91 kept this phase, and r²SCAN+rVV10 refined 18.", "r²SCAN+rVV10": {"a_b_c_A": [5.311, 5.151, 5.211], "angles_deg": [90.0, 90.0, 99.2], "volume_per_cation_site_A3": 35.18, "by_element": {"Y": {"coordination": 6.8, "bond_A": 2.271, "bader_charge_e": 2.25}, "Hf": {"coordination": 6.6, "bond_A": 2.123, "bader_charge_e": 2.72}, "Zr": {"coordination": 6.6, "bond_A": 2.138, "bader_charge_e": 2.68}, "Gd": {"coordination": 6.7, "bond_A": 2.289, "bader_charge_e": 2.2}, "O": {"coordination": 3.4, "bond_A": 2.137, "bader_charge_e": -1.35}}}, "r²SCAN": {"a_b_c_A": [5.339, 5.171, 5.212], "angles_deg": [90.0, 90.0, 99.4]}, "PBEsol": {"a_b_c_A": [5.311, 5.149, 5.201], "angles_deg": [90.0, 90.0, 99.5]}, "LDA": {"a_b_c_A": [5.258, 5.105, 5.167], "angles_deg": [90.0, 90.0, 99.5]}, "gap_eV": {"r²SCAN+rVV10": 4.16, "r²SCAN": 4.22, "PBEsol": 3.71, "LDA": 3.66, "HSE06": 5.28}, "last_filled_and_first_empty_levels'_shifts_from_the_polar_phase_eV": {"HSE06": [0.04, 0.46]}, "lowest_sites_found": [{"what": "anion vacancy", "bonded_sites": ["Hf", "Hf", "Zr"], "nearest_dopant_A": 3.6}]}, "antipolar orthorhombic (Pbca)": {"search": "PET-MAD relaxed 91 starts, of which 91 kept this phase, and r²SCAN+rVV10 refined 18.", "r²SCAN+rVV10": {"a_b_c_A": [5.255, 5.029, 5.095], "volume_per_cation_site_A3": 33.66, "by_element": {"Y": {"coordination": 6.8, "bond_A": 2.265, "bader_charge_e": 2.25}, "Hf": {"coordination": 6.8, "bond_A": 2.133, "bader_charge_e": 2.73}, "Zr": {"coordination": 6.7, "bond_A": 2.146, "bader_charge_e": 2.69}, "Gd": {"coordination": 6.0, "bond_A": 2.288, "bader_charge_e": 2.18}, "O": {"coordination": 3.4, "bond_A": 2.143, "bader_charge_e": -1.36}}}, "r²SCAN": {"a_b_c_A": [5.265, 5.044, 5.11]}, "PBEsol": {"a_b_c_A": [5.247, 5.024, 5.088]}, "LDA": {"a_b_c_A": [5.207, 4.985, 5.044]}, "gap_eV": {"r²SCAN+rVV10": 3.92, "r²SCAN": 4.0, "PBEsol": 3.51, "LDA": 3.46, "HSE06": 5.02}, "last_filled_and_first_empty_levels'_shifts_from_the_polar_phase_eV": {"HSE06": [-0.09, 0.06]}, "lowest_sites_found": [{"what": "anion vacancy", "bonded_sites": ["Gd", "Hf", "Zr"], "nearest_dopant_A": 2.0}]}, "tetragonal (P4₂/nmc)": {"search": "PET-MAD relaxed 91 starts, of which 91 kept this phase, and r²SCAN+rVV10 refined 18.", "r²SCAN+rVV10": {"a_b_c_A": [5.17, 5.083, 5.093], "volume_per_cation_site_A3": 33.45, "by_element": {"Y": {"coordination": 7.6, "bond_A": 2.308, "bader_charge_e": 2.26}, "Hf": {"coordination": 6.6, "bond_A": 2.137, "bader_charge_e": 2.73}, "Zr": {"coordination": 6.9, "bond_A": 2.162, "bader_charge_e": 2.7}, "Gd": {"coordination": 7.9, "bond_A": 2.347, "bader_charge_e": 2.22}, "O": {"coordination": 3.4, "bond_A": 2.159, "bader_charge_e": -1.36}}, "rms_shift_from_the_pure_phase_A": 0.14, "share_of_Hf_and_Zr_with_eight_bonds_of_those_that_vacancies_allow": 0.99}, "r²SCAN": {"a_b_c_A": [5.195, 5.095, 5.104]}, "PBEsol": {"a_b_c_A": [5.154, 5.075, 5.085]}, "LDA": {"a_b_c_A": [5.09, 5.034, 5.047]}, "gap_eV": {"r²SCAN+rVV10": 4.65, "r²SCAN": 4.68, "PBEsol": 4.11, "LDA": 4.06, "HSE06": 5.8}, "last_filled_and_first_empty_levels'_shifts_from_the_polar_phase_eV": {"HSE06": [-0.11, 0.83]}, "lowest_sites_found": [{"what": "anion vacancy", "bonded_sites": ["Hf", "Hf", "Zr", "Zr"], "nearest_dopant_A": 4.0}]}, "non-polar orthorhombic (Pbcn)": {"search": "PET-MAD relaxed 91 starts, of which 87 kept this phase, and r²SCAN+rVV10 refined 18.", "not_found": "In r²SCAN+rVV10 it relaxed to a structure nearer to the polar phase. It ended 0.10 Å rms from the pure polar phase, with 0 atoms over 0.7 Å from its sites, and 6% of the way to another variant of it. That end lies at +0.0 meV per formula unit from the polar phase."}}, "r²SCAN+rVV10_structure_of_the_polar_phase": {"cell_A": [[10.531, 0.0, 0.0], [0.0, 10.11, 0.0], [0.0, 0.0, 10.184]], "fractional_positions": {"Y": "0.0119 0.0053 0.0030", "Hf": "0.0154 0.0099 0.4987; 0.9806 0.2414 0.7502; 0.0153 0.5096 0.5036; 0.9853 0.7411 0.2503; 0.2643 0.2403 0.5032; 0.2657 0.7441 0.5015; 0.5017 0.2369 0.2595; 0.4855 0.2418 0.7516; 0.5143 0.5103 0.9962; 0.5135 0.5123 0.4963; 0.4847 0.7444 0.2487; 0.7336 0.0092 0.7518; 0.7647 0.2429 0.0001; 0.7671 0.2419 0.5025; 0.7668 0.7389 0.9967", "Zr": "0.9818 0.2442 0.2513; 0.0139 0.5095 0.9998; 0.9825 0.7408 0.7498; 0.2345 0.0122 0.2537; 0.2320 0.0056 0.7448; 0.2597 0.2326 0.9818; 0.2340 0.5085 0.7492; 0.2649 0.7422 0.9982; 0.5159 0.0082 0.0026; 0.5164 0.0065 0.5027; 0.4847 0.7413 0.7496; 0.7403 0.0071 0.2496; 0.7326 0.5118 0.2495; 0.7320 0.5078 0.7478; 0.7664 0.7433 0.4999", "Gd": "0.2379 0.5083 0.2557", "O": "0.1422 0.1531 0.1279; 0.1166 0.1486 0.3766; 0.1306 0.1452 0.6225; 0.1199 0.1494 0.8667; 0.0627 0.4066 0.1775; 0.1754 0.4066 0.4478; 0.0620 0.4126 0.6885; 0.1884 0.4132 0.9421; 0.1271 0.6559 0.1227; 0.1152 0.6478 0.3792; 0.1346 0.6443 0.6247; 0.1159 0.6403 0.8729; 0.0700 0.9131 0.1992; 0.1872 0.9165 0.4382; 0.0641 0.9099 0.6774; 0.1881 0.9061 0.9208; 0.3854 0.1417 0.1266; 0.3713 0.1116 0.3755; 0.3851 0.1094 0.6245; 0.3681 0.1003 0.8724; 0.4152 0.3554 0.4048; 0.3149 0.3367 0.6819; 0.4285 0.3429 0.9272; 0.3885 0.6127 0.1214; 0.3729 0.6200 0.3805; 0.3822 0.6040 0.6249; 0.3668 0.6065 0.8737; 0.3228 0.8518 0.1736; 0.4326 0.8468 0.4265; 0.3188 0.8399 0.6767; 0.4373 0.8403 0.9291; 0.6376 0.1446 0.1286; 0.6213 0.1435 0.3810; 0.6353 0.1456 0.6294; 0.6131 0.1448 0.8788; 0.5490 0.4093 0.1745; 0.6723 0.4037 0.4241; 0.5626 0.4072 0.6725; 0.6784 0.4080 0.9273; 0.6332 0.6446 0.1244; 0.6157 0.6456 0.3740; 0.6311 0.6424 0.6224; 0.6170 0.6446 0.8740; 0.5673 0.9146 0.1832; 0.6842 0.9097 0.4298; 0.5666 0.9106 0.6810; 0.6832 0.9115 0.9320; 0.8795 0.1151 0.1305; 0.8669 0.1066 0.3792; 0.8833 0.1053 0.6251; 0.8591 0.1124 0.8716; 0.8095 0.3453 0.1783; 0.9268 0.3446 0.4309; 0.8151 0.3407 0.6780; 0.9330 0.3386 0.9308; 0.8815 0.6072 0.1244; 0.8658 0.6061 0.3740; 0.8819 0.6058 0.6246; 0.8631 0.5989 0.8740; 0.8209 0.8427 0.1737; 0.9332 0.8412 0.4301; 0.8137 0.8410 0.6798; 0.9284 0.8283 0.9241"}}, "run_times": ["one phase's search with PET-MAD, and its r²SCAN+rVV10 relaxations in our DFT code, 20 runs (95 atoms): 702 to 5,162 s each on 8 vCPUs (AMD EPYC, Intel Xeon).", "tighter r²SCAN+rVV10 relaxations of the phases in our DFT code, 12 runs (95 atoms): 47 to 167 s each on 8 vCPUs (AMD EPYC, Intel Xeon).", "r²SCAN+rVV10 single points in our DFT code, with a search for lower electronic states and Bader charges (95 atoms): 2,389 s on 8 vCPUs (Intel Xeon).", "the phases, bands and saddle relaxed again in r²SCAN, in our DFT code, with steps from PET-MAD (95 atoms): 1,813 s on 8 vCPUs (AMD EPYC).", "tighter r²SCAN relaxations of the phases in our DFT code (95 atoms): 697 s on 8 vCPUs (Intel Xeon).", "r²SCAN single points in our DFT code, with a search for lower electronic states (95 atoms): 896 s on 8 vCPUs (AMD EPYC).", "the phases, bands and saddle relaxed again in PBEsol, in our DFT code, with steps from PET-MAD (95 atoms): 2,417 s on 8 vCPUs (Intel Xeon).", "tighter PBEsol relaxations of the phases in our DFT code (95 atoms): 418 s on 8 vCPUs (Intel Xeon).", "PBEsol single points in our DFT code, with a search for lower electronic states (95 atoms): 1,358 s on 8 vCPUs (Intel Xeon).", "the phases, bands and saddle relaxed again in LDA, in our DFT code, with steps from PET-MAD (95 atoms): 2,087 s on 8 vCPUs (Intel Xeon).", "tighter LDA relaxations of the phases in our DFT code (95 atoms): 489 s on 8 vCPUs (Intel Xeon).", "LDA single points in our DFT code, with a search for lower electronic states (95 atoms): 335 s on 8 vCPUs (AMD EPYC).", "HSE06 single points in our DFT code, with a search for lower electronic states (95 atoms): 1,863 s on 16 vCPUs (AMD EPYC).", "r²SCAN+rVV10 single points in our DFT code, with a search for lower electronic states, 2 runs (95 atoms): 282 to 339 s each on 8 vCPUs (Intel Xeon)."]}